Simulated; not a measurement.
{"formula": "Ca5Pd6Ge6", "space_group": "Im-3m", "property": "electron–phonon coupling and superconductivity", "method": {"name": "Harmonic phonons and their coupling to the electrons by linear response in r²SCAN, without spin–orbit coupling, and then the isotropic Eliashberg equations, with an assumed μ* of 0.13, the conventional value (arXiv:cond-mat/9604124), which we take at the phonons' root mean square energy", "program": "dft", "known_error": "In our tests on 39 superconductors it gave 0.3 to 5.5 times the measured transition temperature, and typically 1.3 times, on 20 its λ was typically 1.5 times the value inferred from experiment, and a few metals that hardly superconduct, or don't, got transitions of up to 12 K."}, "notes": ["The mesh of phonons stands for a supercell 15 Å wide. The electrons' smearing of 0.4 eV, with which the phonons were calculated, can hide a weak charge-density wave. For the sums over the Fermi surface, the phonons and their coupling were interpolated onto a much denser mesh.", "A transition temperature of zero means that none was found down to 0.1 K."], "structure": {"cell": {"a": 8.776}, "sites": [["Ca", "2a", 0, 0, 0], ["Ca", "8c", 0.25, 0.25, 0.25], ["Pd", "12d", 0.25, 0, 0.5], ["Ge", "12e", 0.3482, 0, 0]], "relaxed_in": "r²SCAN", "starting_structure": "a measured one from the Crystallography Open Database"}, "values": {"electron_phonon_coupling_lambda": 0.25, "lambda_by_the_element_that_moves": {"Ca": 0.06, "Pd": 0.11, "Ge": 0.08}, "three_lowest_branches_share_of_lambda_percent": 5, "most_strongly_coupled_share_of_the_zone_that_gives_half_of_lambda_percent": 45, "superconducting_temperature_K": 0.0, "superconducting_temperature_at_other_mu_star_K": {"0.10": 0, "0.16": 0}, "superconducting_temperature_anisotropic_K": 0.0, "sommerfeld_coefficient_with_phonon_enhancement_mJ_per_K2_per_mol_of_formula_units": 14, "states_of_both_spins_at_fermi_level_per_eV_per_atom": 0.29, "plasma_energy_eV": 3.9, "root_mean_square_fermi_speed_1e6_m_per_s": 0.64, "coupling_weighted_logarithmic_mean_phonon_energy_meV": 15, "coupling_weighted_root_mean_square_phonon_energy_meV": 17, "lambda_times_mean_square_phonon_energy_meV2": 74, "phonon_energy_below_which_half_of_lambda_lies_meV": 15, "highest_phonon_energy_meV": 31}, "ground_state": {"method": "r²SCAN", "program": "dft", "energy_above_hull_meV_per_atom": 0, "magnetic_order": "none"}, "notes_on_the_results": {"notes": ["With an eighth of the points on the mesh for the Fermi surface, λ comes out 3% higher. The full mesh's density of states is within 3% of the converged one. There were 2 runs, in which the phonons' mesh, the k-points and the Fermi surface's mesh stood for supercells of the following widths. At 15, 30 and 91 Å, the Fermi surface wasn't well resolved, and λ was 0.25. The run at 15, 30 and 122 Å gave this result. The phonons' own mesh wasn't refined."]}, "run_times": {"this_property": ["r²SCAN single point, 2 runs (17 atoms): 9 s (3×3×3 k-mesh) and 25 s (7×7×7 k-mesh) on 4 vCPUs (AMD EPYC).", "r²SCAN relaxation (17 atoms, 5×5×5 k-mesh, 3 steps): 8 s on 16 vCPUs (AMD EPYC).", "r²SCAN DFPT electron–phonon coupling with its ground state, Boltzmann resistivity and Eliashberg equations, 2 runs (17 atoms, 4×4×4 k-mesh, 2×2×2 q-mesh): 2.3 h (16×16×16 fine k- and q-mesh) and 2.4 h (12×12×12 fine k- and q-mesh) on 60 vCPUs (Intel Xeon).", "Together these used 281 vCPU-hours.", "Of these, the runs added for the Boltzmann equation for a metal (methods run: r²SCAN, r²SCAN DFPT) used 144 vCPU-hours.", "Of these, the runs added for Eliashberg theory (methods run: r²SCAN DFPT) used 137 vCPU-hours.", "A calculation may also rest on runs that weren't added for it."]}}